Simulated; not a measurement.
{"formula": "KGaI2", "space_group": "Cm", "property": "refractive index and optical absorption", "method": {"name": "r²SCAN+rVV10 by independent particles, moved to HSE06's gap, without excitons, local fields, phonons or spin–orbit coupling", "program": "dft", "known_error": "In our tests on 54 crystals with direct gaps over 1.2 eV, it missed the refractive index measured below the gap by 3% on average, while Abbe numbers were about a quarter too high, and absorption near the edge was often only half the measured."}, "notes": ["If p, d or f levels of I form a band edge, spin–orbit coupling mixes them, which can shrink the spread between polarisations.", "The onsets share the error of HSE06's gap. In our tests on 31 oxides and halides of Zn, Cd, Ga, In, Ge, Sn or Sb, HSE06's gap was nearly always narrower than the measured one, by 0.55 eV on average.", "Coordinates of k are in the reciprocal axes of the conventional cell.", "The remaining notes are on the crystal's structure and ground state.", "The gap of a halide in r²SCAN+rVV10 is typically 25 to 35% too narrow, by our tests."], "caution": "Some of these results are doubtful; see the notes after them.", "values": {"refractive_index_at_long_wavelengths": 2.19, "electronic_permittivity": 4.8, "refractive_index_at_589_nm": 2.39, "refractive_index_at_589_nm_by_polarisation": {"at 14° from c": 2.34, "at 10° from a": 2.4, "along b": 2.41}, "birefringence_at_long_wavelengths": 0.035, "birefringence_at_589_nm": 0.067, "abbe_number": null, "onset_of_direct_absorption_at_1_per_μm_eV": 2.59, "onset_above_band_gap_eV": 0.07, "onset_of_direct_absorption_at_10_per_μm_eV": 3.19, "direct_absorption_at_589_nm_per_μm": 0, "efficiency_of_an_ideal_solar_cell_0.5_μm_thick_by_direct_absorption_percent": 10.2}, "structure": {"cell": {"a": 6.786, "b": 6.767, "c": 6.822, "beta": 86.66}, "sites": [["K", "2a", 0, 0, 0], ["Ga", "2a", 0.5216, 0, 0.4959], ["I", "2a", 0.0532, 0, 0.4954], ["I", "2a", 0.5042, 0, 0.9453]], "relaxed_in": "r²SCAN+rVV10", "starting_structure": "a calculated one from the Alexandria database"}, "ground_state": {"method": "r²SCAN+rVV10", "program": "dft", "energy_above_hull_meV_per_atom": 109, "magnetic_order": "none"}, "notes_on_the_results": {"notes": ["Every transition is moved up by 0.36 eV, which makes the least direct gap 2.52 eV, as in HSE06. That is also its band gap.", "The transition across r²SCAN+rVV10's least direct gap, at the zone-boundary point k = (0.5, 0.5, 0.5), is allowed: its Kane energy 2|p|²/m is 1.48 eV, as a mean over polarisations.", "Some polarisation reaches 1 per μm at 2.55 eV, and at 2.89 eV all of them do, a spread of 0.34 eV. The first polarisation lies along b and the last at 9° from c, 90° apart.", "Up to 10 eV, the mean ε₂, smoothed by 0.1 eV, has peaks of 6.7 at 4.0 eV, 5.8 at 4.9 eV and 4.7 at 8.0 eV.", "The mean index rises by 0.2342 from 656 to 486 nm, for an Abbe number of 5.9, which doesn't count, since the crystal absorbs at or near those wavelengths.", "Sunlight (AM1.5G) offers 6.0 mA/cm² above the band gap of 2.52 eV, of which a film 500 nm thick on a mirror, with no reflection at its front, absorbs 5.0. With only the radiative loss of a perfect absorber with that gap, a film's efficiency would be 10.2%.", "Spin–orbit coupling, which is left out, narrows the least direct gap by 0.06 eV, and may move the onsets by as much."]}, "run_times": {"this_property": ["HSE06 single point with band energies (4 atoms, 75 k-points, bands at 4 k-points): 16 s on 16 vCPUs (Intel Xeon).", "r²SCAN+rVV10 single point with independent-particle optics (4 atoms, 96 k-points, 48-point k-mesh for the optics, 55 bands, k·p interpolation between the k-points): 36 s on 4 vCPUs (Intel Xeon).", "r²SCAN+rVV10 single point with independent-particle optics (4 atoms, 96 k-points, 1 k-point for the optics, 10 empty bands): 28 s on 4 vCPUs (Intel Xeon).", "Together these used 8.5 vCPU-minutes."]}}